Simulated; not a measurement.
{"formula": "FeP2O7", "space_group": "Cc", "property": "effective masses", "method": {"name": "r²SCAN+U without spin–orbit coupling or phonons, as the bare bands' conductivity masses, averaged over each edge's carriers at 300 K", "program": "The DFT code and BoltzTraP2 26.3.1"}, "notes": ["A carrier's mass is the harmonic mean over directions.", "The distance to the next band is the least at one k-point, among the states within 0.1 eV of the edge.", "The moments are held in their order, which a real crystal may have lost at 300 K. Another order, even of nearly the same energy, can halve or double a heavy mass.", "Values are capped at 50 mₑ. A heavier mass is only rough, and the interpolation's noise can make it far too light.", "These masses can depend strongly on the U, and with the same U two codes differed by a quarter in one of our tests. Real carriers in such a crystal may hop as small polarons, which are left out.", "The remaining notes are on the crystal's structure and ground state.", "In our tests on oxides, the gap in r²SCAN with a U missed measured ones by 0.5 eV on average, and was about as often too wide as too narrow.", "r²SCAN+U can choose the wrong magnetic order, or give one to a crystal that really has none."], "caution": "Some of these results are doubtful; see the notes after them.", "values": {"electron_mass_mₑ": 15, "electron_masses_by_direction_mₑ": {"along [101]": 6.2, "along b": 32, "at 19° from [10−1]": "over 50"}, "electron_density_of_states_mass_mₑ": 13, "effective_density_of_conduction_states_at_300_K_per_cm3": 1.2e+21, "distance_to_the_next_conduction_band_of_its_spin_eV": 0.0, "hole_mass_mₑ": 7.4, "hole_masses_by_direction_mₑ": {"at 2° from [101]": 3.5, "along b": 11, "at 17° from [10−1]": 35}, "hole_density_of_states_mass_mₑ": 8.4, "effective_density_of_valence_states_at_300_K_per_cm3": 6.1e+20, "distance_to_the_next_valence_band_of_its_spin_eV": 0.0}, "structure": {"cell": {"a": 6.949, "b": 8.19, "c": 9.553, "beta": 108.17}, "sites": [["Fe", "4a", 0, 0.1805, 0], ["P", "4a", 0.1351, 0.4717, 0.2422], ["P", "4a", 0.2423, -0.0022, 0.3084], ["O", "4a", 0.0761, 0.0382, 0.167], ["O", "4a", 0.168, 0.3527, 0.1307], ["O", "4a", 0.1788, 0.1417, 0.8898], ["O", "4a", 0.1147, 0.3618, 0.6637], ["O", "4a", 0.2935, 0.4761, 0.3909], ["O", "4a", 0.318, 0.1442, 0.4058], ["O", "4a", 0.4254, 0.0801, 0.7634]], "relaxed_in": "r²SCAN+U (U = 2.5 eV on Fe)", "starting_structure": "a calculated one from the Alexandria database"}, "ground_state": {"method": "r²SCAN+U", "program": "dft", "energy_above_hull_meV_per_atom": 139, "magnetic_order": "antiferromagnetic"}, "notes_on_the_results": {"notes": ["Electrons: 6.19 mₑ along [101], 32.1 along b and over 690 at 19° from [10−1], with a harmonic mean of 15.4. Their density-of-states mass, with all bands and valleys, is 13.1 mₑ. At the edge's own wavevector, the next band of its spin lies 0.18 eV higher. Among the states within 0.1 eV of the edge, that vertical distance falls to zero.", "The gap of these bands, 0.91 eV, is well under HSE06's, 2.16, but HSE06 can overstate the gaps of such compounds, so either may be the nearer.", "The magnetic cell is twice as large as the crystal's primitive cell. That folds the bands, so the next band can be the same one, brought from another wavevector.", "The remaining notes are on the crystal's structure and ground state.", "The crystal's relaxation moved far from the starting structure.", "Another structure of this formula, one from the Materials Project in space group P2_1/c, lies 41 meV per atom below the crystal."], "on_the_method": {"known_error": "We have no test on magnets or on bands as narrow as its electrons' and holes', whose masses depend strongly on the functional and the U, and whose real carriers often hop as small polarons."}}, "run_times": {"this_property": ["r²SCAN+U single point with band energies, 5 runs (40 atoms, 72 k-points, spin-polarised): from 76 s (bands at 39 k-points) to 10 min (bands at 320 k-points) on 16 vCPUs (Intel Xeon), summing to 29 min.", "BoltzTraP2, band interpolation and Boltzmann transport (40 atoms, 24 bands, 320 irreducible k-points): 9 s on 4 vCPUs (Intel Xeon).", "Together these used 7.9 vCPU-hours."]}}